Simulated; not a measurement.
{"formula": "ThOSe", "space_group": "P4/nmm", "property": "relaxed structure and ground state", "method": {"name": "BLYP", "program": "dft", "in_general": "The crystal is relaxed with density functional theory in a plane-wave PAW code, using BLYP, a GGA functional, with spin. DFT starts from a learned potential's guess (PET-MAD or PET-OMat) where that lies near the starting structure, and from the starting structure too where the guess goes far. A few collinear magnetic orders are tried wherever a moment survives, and the relaxation keeps the starting symmetry unless such an order lowers it. All this is at 0 K, for perfectly ordered crystals, without zero-point energy, spin–orbit coupling, a Hubbard U or long-range dispersion forces."}, "notes": ["Thorium has no stable isotope, so this crystal is radioactive."], "structure": {"origin_choice": 2, "cell": {"a": 4.092, "c": 7.27}, "sites": [["Th", "2c", 0.25, 0.25, 0.1857], ["O", "2a", 0.75, 0.25, 0], ["Se", "2c", 0.25, 0.25, 0.6386]], "relaxed_in": "BLYP", "starting_structure": "a measured one from the Crystallography Open Database", "before_relaxation": {"space_group": "P4/nmm", "origin_choice": 2, "cell": {"a": 4.018, "c": 7.02}, "sites": [["Th", "2c", 0.25, 0.25, 0.1896], ["O", "2a", 0.75, 0.25, 0], ["Se", "2c", 0.25, 0.25, 0.6367]]}}, "values": {"volume_Å3_per_atom": 20.29, "density_g_per_cm3": 8.92, "formation_energy_eV_per_atom": -2.98, "band_gap_eV": 1.09, "least_direct_gap_eV": 1.09, "magnetic_order": "none"}, "measured": ["Measured at 100 K: a = 4.018 Å and c = 7.020 Å (Koscielski et al., Inorganic Chemistry, 2012; COD 4329800). The relaxed volume is 7.4% larger. In the measured cell, the relaxed fractional coordinates put every atom within 0.03 Å of its measured place."], "notes_on_the_results": {"notes": ["Relaxed ThOSe: space group P4/nmm, 6 atoms in the primitive cell, 20.29 Å³ per atom, 8.92 g/cm³", "Neighbours: Th has 4 O at 2.45 Å and 5 Se (4 at 3.16 and 1 at 3.29 Å) [1 more Se at 3.98 Å]. O has 4 Th at 2.45 Å. Se has 5 Th (4 at 3.16 and 1 at 3.29 Å). The shortest Th–Th distance is 3.96 Å.", "Formation energy: −2.980 eV per atom, from fcc Th (space group Fm-3m), O₂ molecules and trigonal Se (space group P3_121).", "Magnetism: no moments survive from a start with parallel spins.", "Band gap (BLYP): 1.09 eV, direct, at Γ."]}, "run_times": {"this_calculation": ["BLYP single point, 2 runs (6 atoms): 4 s (294 k-points) and 5 s (72 k-points, spin-polarised) on 4 vCPUs.", "BLYP relaxation (6 atoms, 72 k-points, 7 steps): 8 s on 4 vCPUs (AMD EPYC).", "BLYP single point with band energies, 2 runs (6 atoms, 72 k-points): 4 s (bands at 3 k-points) and 6 s (bands at 66 k-points) on 4 vCPUs (AMD EPYC).", "Together these used 1.8 vCPU-minutes."]}}